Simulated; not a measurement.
{"subject": "Segregation of As as an interstitial, at charge 0, to the Σ5 (310)[001] symmetric tilt boundary of Si (diamond)", "series": ["Guests as interstitials at the Σ5 (310)[001] symmetric tilt boundary of Si (diamond), in which the guest or its charge changes", "As as an interstitial, at charge 0, at the grain boundaries of Si (diamond), in which the boundary changes"], "method": "Plane-wave PAW r²SCAN, at a cutoff of 390 eV, with no spin–orbit coupling, zero-point energy or entropy. The periodic cell has 144 sites and one guest for every 0.94 nm² of the boundary, 10.2 Å from its images. Its size is fixed, and its second boundary is 15.6 Å away. The learned potential PET-MAD proposed forms at the boundary from 85 starts. r²SCAN relaxed 10 of those forms, mostly the likeliest to be lowest, and then 9 distortions of its lowest. The perfect crystal, in a cell of 216 sites, was searched likewise. Throughout, the perfect crystal included, the guest is an added atom. It may prefer another sort of site, which isn't compared here. A guest beside a vacancy wasn't tried, and a large one may lie lower there. Relaxations ran to 0.015 eV/Å, looser than the program's default, on 6 k-points with a Gaussian smearing of 0.01 eV. Each energy is a single point, with a search for lower electronic states, extrapolated to no smearing. The other cells' meshes are about as dense. The other methods are such single points on r²SCAN's lowest structures, scaled to their own volume of Si: HSE06 (300 eV, lengths × 0.999), DD-PBE0 (300 eV, lengths × 1.0024) and PBEsol (300 eV, lengths × 0.9978). DD-PBE0 is the dielectric-dependent hybrid, with 8.5% of exact exchange, from r²SCAN's ε∞ of the crystal. The hybrids' search is the program's lighter one, without its test of stability. Levels are one-electron energies, averaged over the k-points and counted from the perfect crystal's valence edge in the same method. Up to four near the gap are listed, if they lie in it or have a fifth of their weight near the guest. Neighbours are an element's atoms up to 1.25 times as far as its nearest. A Bader charge is left out where the program warned that the basins are ill-defined. A segregation energy is a form's energy less that of the guest's lowest form in the perfect crystal, so a negative one means that the boundary binds it. Whether the guest would dissolve or precipitate isn't tested.", "known_errors": "In our tests on 11 cases in semiconductors, twice the area moved the lowest segregation energy by 0.02 eV on average (5% of the mean size, and at most 0.15 eV). Harder searches on other potentials found a form over 0.05 eV lower, in the bulk or at the boundary, in none of 20 random cases.", "lab_check": "Too few measurements could be compared to pass or fail our segregation energies in semiconductors. The mean error of r²SCAN was 0.62 eV for 3 enthalpies in polycrystalline Si (52% of their size, with all of ours too weakly bound). The median of three of our higher-energy boundaries stood for a polycrystal.", "clean_boundary": {"method": "r²SCAN", "crystal": "diamond", "sigma": 5, "disorientation_deg": 36.87, "energy_J_m2": 0.403, "excess_volume_A": 0.14, "work_of_separation_J_m2": 2.89, "roomiest_hole_radius_A": 2.53, "roomiest_hole_radius_in_the_bulk_A": 2.36, "repeat_in_coincidence_cells": 1, "found_by": "A search of 964 trials on interatomic potentials, ranked by the learned PET-MAD, varied the grains' slide, the boundary's number of atoms and its repeat, at the crystal's composition. r²SCAN relaxed the lowest candidates, and this is the lowest of those that ended soundly, or the simplest that ties with it."}, "gap_of_the_perfect_crystal_eV": {"r²SCAN": 0.77, "HSE06": 1.13, "DD-PBE0": 0.99, "PBEsol": 0.47}, "in_the_perfect_crystal": [{"form": "interstitial", "r²SCAN": {"nearest_site_of_the_clean_cell_A": 1.5, "guest_to_neighbours_A": {"Si": [2.27, 2.27, 2.71, 2.81, 2.82]}, "guest_Voronoi_volume_A3": 19.9, "largest_move_of_the_host_A": 0.9, "guest_Hirshfeld_moment_muB": 0.35, "cell_moment_muB": 1.0, "levels": [{"eV": 0.02, "filling": 1.0, "share_on_the_guest": 0.26, "share_within_3.2_A": 0.51}, {"eV": 0.56, "filling": 0.0, "share_on_the_guest": 0.25, "share_within_3.2_A": 0.47}]}, "HSE06": {"guest_Hirshfeld_moment_muB": 0.37, "levels": [{"eV": -0.09, "filling": 1.0, "share_on_the_guest": 0.04, "share_within_3.2_A": 0.22}, {"eV": 0.11, "filling": 1.0, "share_on_the_guest": 0.28, "share_within_3.2_A": 0.54}, {"eV": 0.93, "filling": 0.0, "share_on_the_guest": 0.25, "share_within_3.2_A": 0.47}]}, "DD-PBE0": {"guest_Hirshfeld_moment_muB": 0.33}, "PBEsol": {"guest_Hirshfeld_moment_muB": 0.28}}, {"form": "interstitial", "note": "An electron or hole lies mostly in the host's states.", "r²SCAN": {"nearest_site_of_the_clean_cell_A": 2.25, "guest_to_neighbours_A": {"Si": [2.43, 2.43, 2.44, 2.44, 2.44, 2.44]}, "guest_Voronoi_volume_A3": 16.9, "largest_move_of_the_host_A": 0.18, "guest_Bader_charge_e": -0.62, "guest_Hirshfeld_moment_muB": 0.0, "levels": [], "above_the_lowest_eV": 0.56}}], "at_the_boundary": [{"form": "interstitial, 1.1 Å from the plane", "such_places_per_nm2": 4.27, "r²SCAN": {"nearest_site_of_the_clean_cell_A": 1.74, "guest_to_neighbours_A": {"Si": [2.28, 2.3, 2.75, 2.85]}, "guest_Voronoi_volume_A3": 21.2, "largest_move_of_the_host_A": 0.64, "guest_Bader_charge_e": -0.95, "guest_Hirshfeld_moment_muB": 0.32, "cell_moment_muB": 1.0, "levels": [{"eV": -0.35, "filling": 1.0, "share_on_the_guest": 0.07, "share_within_3.2_A": 0.22}, {"eV": -0.29, "filling": 1.0, "share_on_the_guest": 0.09, "share_within_3.2_A": 0.29}, {"eV": 0.04, "filling": 1.0, "share_on_the_guest": 0.23, "share_within_3.2_A": 0.47}, {"eV": 0.53, "filling": 0.0, "share_on_the_guest": 0.26, "share_within_3.2_A": 0.48}], "segregation_energy_eV": -1.54}, "HSE06": {"guest_Hirshfeld_moment_muB": 0.35, "levels": [{"eV": -0.35, "filling": 1.0, "share_on_the_guest": 0.07, "share_within_3.2_A": 0.22}, {"eV": -0.27, "filling": 1.0, "share_on_the_guest": 0.09, "share_within_3.2_A": 0.3}, {"eV": 0.1, "filling": 1.0, "share_on_the_guest": 0.24, "share_within_3.2_A": 0.49}, {"eV": 0.87, "filling": 0.0, "share_on_the_guest": 0.27, "share_within_3.2_A": 0.49}]}, "DD-PBE0": {"guest_Hirshfeld_moment_muB": 0.31}, "PBEsol": {"guest_Hirshfeld_moment_muB": 0.18}}, {"form": "interstitial, on the plane", "such_places_per_nm2": 4.27, "r²SCAN": {"nearest_site_of_the_clean_cell_A": 1.36, "guest_to_neighbours_A": {"Si": [2.31, 2.36, 2.37]}, "guest_Voronoi_volume_A3": 21.6, "largest_move_of_the_host_A": 1.28, "guest_Bader_charge_e": -1.14, "guest_Hirshfeld_moment_muB": 0.01, "cell_moment_muB": 0.33, "levels": [{"eV": -0.29, "filling": 1.0, "share_on_the_guest": 0.1, "share_within_3.2_A": 0.25}, {"eV": -0.27, "filling": 1.0, "share_on_the_guest": 0.1, "share_within_3.2_A": 0.26}, {"eV": 0.4, "filling": 0.7, "share_on_the_guest": 0.02, "share_within_3.2_A": 0.33}, {"eV": 0.55, "filling": 0.3, "share_on_the_guest": 0.02, "share_within_3.2_A": 0.32}], "segregation_energy_eV": -1.52}}, {"form": "interstitial, 0.3 Å from the plane", "such_places_per_nm2": 4.27, "r²SCAN": {"nearest_site_of_the_clean_cell_A": 1.61, "guest_to_neighbours_A": {"Si": [2.29, 2.33, 2.79]}, "guest_Voronoi_volume_A3": 22.0, "largest_move_of_the_host_A": 0.87, "guest_Bader_charge_e": -0.86, "guest_Hirshfeld_moment_muB": 0.37, "cell_moment_muB": 1.0, "levels": [{"eV": -0.33, "filling": 1.0, "share_on_the_guest": 0.08, "share_within_3.2_A": 0.26}, {"eV": -0.27, "filling": 1.0, "share_on_the_guest": 0.08, "share_within_3.2_A": 0.31}, {"eV": 0.15, "filling": 1.0, "share_on_the_guest": 0.26, "share_within_3.2_A": 0.5}, {"eV": 0.68, "filling": 0.0, "share_on_the_guest": 0.27, "share_within_3.2_A": 0.47}], "segregation_energy_eV": -1.5}}, {"form": "interstitial, 1.3 Å from the plane", "such_places_per_nm2": 4.27, "r²SCAN": {"nearest_site_of_the_clean_cell_A": 1.55, "guest_to_neighbours_A": {"Si": [2.28, 2.36, 2.39]}, "guest_Voronoi_volume_A3": 20.9, "largest_move_of_the_host_A": 0.91, "guest_Hirshfeld_moment_muB": 0.04, "cell_moment_muB": 1.0, "levels": [{"eV": 0.33, "filling": 1.0, "share_on_the_guest": 0.03, "share_within_3.2_A": 0.39}, {"eV": 0.93, "filling": 0.0, "share_on_the_guest": 0.03, "share_within_3.2_A": 0.26}], "segregation_energy_eV": -1.39}}, {"form": "interstitial, 1.4 Å from the plane", "such_places_per_nm2": 4.27, "r²SCAN": {"nearest_site_of_the_clean_cell_A": 1.78, "guest_to_neighbours_A": {"Si": [2.27, 2.28]}, "guest_Voronoi_volume_A3": 21.5, "largest_move_of_the_host_A": 0.6, "guest_Bader_charge_e": -0.97, "guest_Hirshfeld_moment_muB": 0.38, "cell_moment_muB": 1.0, "levels": [{"eV": -0.37, "filling": 1.0, "share_on_the_guest": 0.08, "share_within_3.2_A": 0.2}, {"eV": -0.3, "filling": 1.0, "share_on_the_guest": 0.1, "share_within_3.2_A": 0.29}, {"eV": -0.09, "filling": 1.0, "share_on_the_guest": 0.24, "share_within_3.2_A": 0.49}, {"eV": 0.47, "filling": 0.0, "share_on_the_guest": 0.3, "share_within_3.2_A": 0.51}], "segregation_energy_eV": -1.38}}, {"form": "interstitial, 1.7 Å from the plane", "such_places_per_nm2": 4.27, "r²SCAN": {"nearest_site_of_the_clean_cell_A": 1.44, "guest_to_neighbours_A": {"Si": [2.29, 2.31, 2.39]}, "guest_Voronoi_volume_A3": 20.7, "largest_move_of_the_host_A": 1.04, "guest_Bader_charge_e": -1.21, "guest_Hirshfeld_moment_muB": 0.05, "cell_moment_muB": 1.0, "levels": [{"eV": -0.3, "filling": 1.0, "share_on_the_guest": 0.09, "share_within_3.2_A": 0.32}, {"eV": -0.24, "filling": 1.0, "share_on_the_guest": 0.13, "share_within_3.2_A": 0.39}, {"eV": 0.0, "filling": 1.0, "share_on_the_guest": 0.09, "share_within_3.2_A": 0.46}, {"eV": 0.81, "filling": 0.0, "share_on_the_guest": 0.04, "share_within_3.2_A": 0.36}], "segregation_energy_eV": -1.29}}], "lowest_form": {"segregation_energy_eV": {"r²SCAN": -1.54, "HSE06": -1.53, "DD-PBE0": -1.42, "PBEsol": -1.3}, "agreement": "The methods agree on the sign. In r²SCAN, HSE06, DD-PBE0 and PBEsol the boundary binds the guest. They span 0.24 eV, or 16% of the largest."}, "structure": {"about": "The lowest form at the boundary, relaxed in r²SCAN, in Å, from the guest outwards. The boundary is normal to z.", "cell": [[5.444, 8.608, 0.0], [-5.444, 8.608, 0.0], [0.0, 0.0, 31.271]], "atoms": "As 0.00 0.00 0.00; Si -1.07 -0.18 2.00; Si 0.18 -2.21 -0.60; Si -2.23 1.46 0.66; Si 2.28 0.78 -1.52; Si 1.43 -1.34 -2.34; Si 0.50 2.39 -2.02; Si -0.69 3.13 -0.12; Si -1.34 1.22 -2.96; Si 0.54 0.53 3.49; Si -3.15 0.86 -1.46; Si 3.27 1.32 0.59; Si 1.93 -3.07 0.73; Si 1.95 2.10 2.43; Si -0.06 -0.51 -3.91; Si -2.26 -2.10 2.55; Si -1.79 -3.54 -0.78; Si 0.63 3.86 1.66; Si 3.19 -2.06 2.45; Si -3.51 -3.01 0.79; Si 1.87 -1.26 4.22; Si -4.16 -1.17 -2.09; Si 4.59 -0.43 1.47; Si -3.57 2.15 2.48; Si -2.78 -2.98 -2.84; Si 0.58 -4.73 1.65; Si 2.87 -3.07 -2.91; Si -0.82 -3.82 3.31; Si 4.10 1.24 -3.00; Si -1.40 -2.26 -4.63; Si -0.82 1.39 5.16; Si -1.67 5.17 -0.74; Si 1.38 3.84 -3.70; Si -0.73 -5.52 -0.12; Si -2.17 3.05 4.16; Si 1.38 0.44 -5.51; Si -3.61 -1.26 4.25; Si -2.65 2.15 -4.68; Si 2.77 2.19 -4.68; Si -0.84 4.79 3.28; Si 0.52 -2.99 5.05; Si -4.93 0.40 3.25; Si 3.28 3.02 4.14; Si 1.44 -4.80 -3.69; Si -2.20 -0.38 5.92; Si 0.49 -6.21 -2.01; Si 0.03 -3.95 -5.43; Si 0.09 6.75 -0.19; Si 3.26 -0.39 5.91; Si -4.05 0.41 -5.50; Si 2.72 -1.33 -6.33; Si -2.72 -1.35 -6.35; Si -0.84 -2.12 6.76; Si -1.32 2.98 -6.41; Si 0.06 4.64 -5.50; Si 0.56 2.23 6.85; Si 1.90 3.89 5.86; Si 0.03 1.25 -7.25; Si 0.49 5.61 5.05; Si 1.90 -4.72 5.87; Si 1.91 0.47 7.64; Si 1.36 -3.05 -7.18; Si -1.30 6.35 -4.70; Si -1.35 -0.48 -8.05; Si -3.54 0.47 7.65; Si 0.53 -1.25 8.46; Si -1.31 -5.62 -6.40; Si -2.19 -3.87 7.59; Si -0.81 -7.30 5.01; Si -0.05 8.12 -3.87; Si 4.09 -0.48 -8.05; Si -0.80 3.07 8.56; Si 0.01 -2.18 -8.93; Si 1.38 5.55 -7.24; Si -2.19 4.74 7.61; Si 1.40 2.13 -8.94; Si 0.55 -6.43 6.75; Si -2.71 3.86 -8.08; Si 2.77 3.86 -8.10; Si -0.85 6.48 6.77; Si -2.15 1.32 9.36; Si 1.87 -2.99 9.29; Si 3.30 1.32 9.35; Si -4.05 2.12 -8.93; Si -2.71 0.38 -9.77; Si 2.74 0.38 -9.78; Si -0.80 -5.57 8.49; Si -0.81 -0.43 10.20; Si 0.03 -7.36 -7.22; Si -1.34 -3.88 -9.82; Si 1.35 -1.31 -10.67; Si -1.36 4.73 -9.81; Si 1.88 5.61 9.28; Si 0.00 6.43 -8.94; Si 0.55 3.95 10.28; Si 0.02 3.00 -10.63; Si 4.63 -0.44 10.20; Si 0.53 7.35 8.46; Si 0.54 -4.68 10.24; Si -2.20 -2.20 10.99; Si 1.96 2.24 11.05; Si -4.10 -1.30 -10.67; Si -1.33 1.27 -11.45; Si 3.24 -2.20 11.00; Si -3.49 2.24 11.06; Si 0.64 0.49 11.82; Si 0.03 -5.61 -10.63; Si 2.70 -3.03 -11.52; Si -2.74 -3.02 -11.52; Si 4.12 1.26 -11.45; Si 0.01 -0.40 -12.41; Si -0.84 -3.86 12.00; Si -4.81 0.49 11.82; Si 1.92 -1.26 12.67; Si -0.84 4.76 12.03; Si 1.36 3.83 -12.37; Si -3.53 -1.26 12.67; Si 1.37 -4.78 -12.37; Si -2.14 2.95 12.87; Si -1.40 -2.09 -13.22; Si -2.68 2.07 -13.16; Si 3.30 2.95 12.86; Si 2.76 2.07 -13.16; Si -0.72 1.18 13.57; Si 0.08 -2.42 13.65; Si 4.04 -2.10 -13.22; Si 1.39 0.42 -14.17; Si -1.72 -0.87 14.17; Si -0.09 -3.84 -13.99; Si 3.72 -0.86 14.18; Si -4.05 0.42 -14.18; Si -0.09 4.77 -13.98; Si 0.01 8.20 -12.42; Si 0.08 6.20 13.66; Si -1.36 3.02 -14.84; Si 2.69 -1.37 -15.03; Si -2.74 -1.37 -15.03; Si -0.71 -7.43 13.57; Si 2.27 3.43 14.94; Si 0.47 1.87 15.46; Si -3.17 3.43 14.94; Si 1.26 -3.14 15.53; Si -1.37 -5.59 -14.84; Si 1.27 5.47 15.54; Si 0.47 -6.73 15.46"}, "run_times": ["relaxations with the learned potential PET-MAD, which propose the guest's sites, 2 runs (144 to 216 atoms): 266 to 429 s each on 16 vCPUs (AMD EPYC).", "r²SCAN relaxation, 48 runs (144 to 216 atoms): 59 to 3,451 s each on 8 vCPUs (AMD EPYC).", "r²SCAN relaxation, in which at least one calculation stopped for want of memory, 8 runs: 162 to 256 s each on 8 vCPUs (AMD EPYC).", "r²SCAN relaxation, 3 runs (217 atoms): 354 to 2,026 s each on 16 vCPUs (AMD EPYC).", "r²SCAN relaxation, 4 runs (217 atoms): 38 to 52 s each on one H200.", "r²SCAN relaxation (217 atoms): 37 s on one H100.", "r²SCAN single point, with a search for lower electronic states, in the DFT code, 2 runs (216 to 217 atoms): 13 to 24 s each on one H200.", "r²SCAN single point, with a search for lower electronic states, in the DFT code (217 atoms): 24 s on one H100.", "r²SCAN band edges of the perfect crystal (2 atoms): 3 s on 16 vCPUs (AMD EPYC).", "HSE06 stresses of the perfect crystal, for its lattice, in the DFT code (2 atoms): 7 s on 16 vCPUs (AMD EPYC).", "HSE06 single point, with a search for lower electronic states, in the DFT code, 3 runs (144 to 217 atoms): 19 to 30 s each on one H200.", "HSE06 single point, with a search for lower electronic states, in the DFT code (216 atoms): 27 s on one H100.", "HSE06 band edges of the perfect crystal (2 atoms): 5 s on 16 vCPUs (AMD EPYC).", "r²SCAN electronic permittivity of the perfect crystal (2 atoms): 3 s on 16 vCPUs (AMD EPYC).", "DD-PBE0 stresses of the perfect crystal, for its lattice, in the DFT code (2 atoms): 12 s on 16 vCPUs (AMD EPYC).", "DD-PBE0 single point, with a search for lower electronic states, in the DFT code, 3 runs (144 to 217 atoms): 22 to 36 s each on one H200.", "DD-PBE0 single point, with a search for lower electronic states, in the DFT code (216 atoms): 33 s on one H100.", "DD-PBE0 band edges of the perfect crystal (2 atoms): 5 s on 16 vCPUs (AMD EPYC).", "PBEsol stresses of the perfect crystal, for its lattice, in the DFT code (2 atoms): 3 s on 16 vCPUs (AMD EPYC).", "PBEsol single point, with a search for lower electronic states, in the DFT code, 4 runs (144 to 217 atoms): 126 to 418 s each on 8 vCPUs (AMD EPYC).", "PBEsol band edges of the perfect crystal (2 atoms): 3 s on 16 vCPUs (AMD EPYC).", "r²SCAN single point, with a search for lower electronic states, in the DFT code, 8 runs (144 to 145 atoms): 195 to 675 s each on 8 vCPUs (AMD EPYC)."]}